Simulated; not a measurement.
{"formula": "YbPdPb", "space_group": "P-62m", "property": "optical response and colour of a metal", "method": {"name": "r²SCAN", "program": "dft", "known_error": "In our tests on 21 metals, its reflectance near 633 nm missed the measured one by 4 percentage points in the median, but by 19 to 28 in copper, TiN and AuAl₂, and in an earlier test by 38 in VN."}, "notes": ["The spectrum is that of independent particles, without local fields or spin–orbit coupling. The free electrons' damping isn't calculated, but taken as 0.1 eV. The transitions between bands are smeared by 0.1 eV, and their lifetimes, which would smooth peaks and dips, are left out.", "A reflectance is a flat surface's at normal incidence, and the colour is that of its mirror reflection in daylight. They and ε are means over polarisations. The film is free-standing and has that mean ε, and the sunlight is AM1.5G. The sphere is far smaller than the wavelength, and a value for a range is a mean over photon energy. The dip is the lowest clear local minimum from 390 to 750 nm, and its place is only rough.", "Correlation, which makes the electrons of a narrow f band heavier, is left out, so the real plasma energies are probably lower. r²SCAN misplaces the f levels of Yb, so the transitions from or to them are unreliable.", "The lowest plasmon is taken as the first energy at which ε₁ rises through zero with an ε₂ under 2, or under 5 if that zero is sharp. The strongest peak of energy loss can lie far higher. Over 8 eV ε₁ often grazes zero, so the plasmon can be many eV wide, and another zero could have counted. Its energy hasn't been tested against measurement.", "The remaining notes are on the crystal's structure and ground state.", "r²SCAN binds trivalent Yb too weakly, by about 0.6 eV for each Yb atom beyond its usual error, and divalent YbCl₂ by 0.4, in our tests against measurement. It also puts Yb's filled 4f levels too high, which narrows the gap of a compound of divalent Yb or closes it."], "caution": "The crystal's structure or ground state is in some doubt; see the notes after the results.", "structure": {"cell": {"a": 7.887, "c": 3.788}, "sites": [["Yb", "3f", 0.3979, 0, 0], ["Pd", "1a", 0, 0, 0], ["Pd", "2d", "1/3", "2/3", 0.5], ["Pb", "3g", 0.7282, 0, 0.5]], "relaxed_in": "r²SCAN", "starting_structure": "a calculated one from the Materials Project"}, "values": {"unscreened_plasma_energy_of_free_electrons_eV": 2.75, "least_unscreened_plasma_energy_over_polarisations_eV": 2.47, "polarisation_of_plasmon_and_onset": "along c", "lowest_plasmon_eV": 12.97, "interband_onset_eV": null, "reflectance_percent": {"450 nm": 51, "550 nm": 58, "633 nm": 59, "650 nm": 58}, "permittivity_at_633_nm": {"ε1": -4.9, "ε2": 23}, "dip_in_reflectance": {"wavelength_nm": 400, "reflectance_percent": 42}, "interband_ε2": {"0.5 eV": 72, "0.75 eV": 38, "1 eV": 22, "1.25 eV": 28, "1.5 eV": 26, "2 eV": 21, "3 eV": 9.8, "5 eV": 7.1}, "plasmonic_quality_−ε1/ε2_at_633_nm": 0.22, "colour_CIELAB": {"L*": 80, "a*": -2, "b*": 6, "C*": 6}, "sunlight_absorbed_by_an_opaque_piece_percent": 43, "daylight_through_a_10_nm_film_percent": 25, "width_of_hyperbolic_range_eV": 0.0, "absorption_of_a_small_sphere_in_water_um2_per_um3": {"400 to 700 nm": 18, "700 to 1350 nm": 5.0}, "mean_interband_ε2_from_800_to_2500_nm": 35}, "ground_state": {"method": "r²SCAN", "program": "dft", "energy_above_hull_meV_per_atom": 0, "magnetic_order": "none"}, "notes_on_the_results": {"notes": ["The free electrons' plasma energy is 2.75 eV (2.5 across c and 3.2 along c). The plasmon is given for light polarised along c, where the crystal conducts best. That polarisation's ε₁ first rises through zero at 1.19 eV, but with an ε₂ of 21 that is too damped to count as a plasmon. The lowest zero that is sharp, or has little loss, is the plasmon at 12.97 eV.", "For light polarised along c, the ε₂ of the transitions between bands is already over 1 at 0.3 eV, the lowest energy that is looked at, so no onset is given. A clear window, in which it stays under 1 just above the plasmon, is looked for only where the plasmon lies under 5 eV.", "At 633 nm, by axis, ε is 2.0 + 20i across c and −19 + 29i along c. Depending on the polarisation, it reflects 52% across c and 73% along c, a contrast of 21 points.", "The absorption of a small sphere of it in water has no strong, clear peak between 0.5 and 5 eV, but rises to 76 μm² per μm³ by 5 eV. The sphere's plasmon needs ε₁ near −3.5 and a small ε₂.", "From 1.52 eV to 2.29 eV, ε₁ is negative for one polarisation and positive for another, and that is the widest of several such stretches. But to count as hyperbolic it has to be larger in size than ε₂ in both, and no such range is 0.05 eV wide. Within that stretch it comes nearest at 2.12 eV, where ε is 3.5 + 19i across c and −15 + 14i along c.", "The remaining notes are on the crystal's structure and ground state.", "Learned potentials relaxed some other structures of this formula and put them higher, and DFT didn't calculate them, so one may still be lower.", "Spin–orbit coupling takes the ground state's density of states at the Fermi level from 1.00 to 2.64 per eV per atom. So large a change may come from a sharp peak, and is then unreliable."]}, "run_times": {"this_property": ["r²SCAN single point with independent-particle optics (9 atoms, 432 k-points, 88 empty bands): 78 min on 4 vCPUs (AMD EPYC)."]}}